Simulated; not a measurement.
{"material": "amorphous Ta₄₀Zr₄₀Ge₂₀ oxide", "family": "optical oxide films and glasses", "design": {"base": "Zr", "second": "Ta", "second_percent": 40, "third": "Ge", "third_percent": 20, "fourth": null, "fourth_percent": 0}, "nominal_atomic_percent": {"Ge": 6.25, "O": 68.75, "Ta": 12.5, "Zr": 12.5}, "method": "One cell of this glass, which learned potentials quenched from the melt and DFT then relaxed. One cell's values scatter about the glass's. Springs kept the hot anions from pairing. So fast a quench leaves more disorder than a real glass has, and the composition may really crystallise or unmix. VASP then calculated the cells in r²SCAN+rVV10 at one k-point, without spin. A learned potential proposes how the ions follow a strain or a field, and directions in which it slides are pinned. That can leave one cell's modulus a fifth too high. The moduli are Voigt's averages, an upper bound. Neighbours are counted within 1.32 times the cation's usual distance to its three nearest anions, and their means are over the cations. The mean bond length averages each kind of bond's median. The formation energy is from the elements' crystals and molecules, with no correction. The electrons' responses are plain r²SCAN's. The spectrum is of independent electrons on a finer mesh, with the empty bands raised by HSE06's shift. Tauc's line is fitted where α is 30,000 to 200,000 per cm, and no gap is given where it ends well below the cells' lowest transitions. The index is at 633 nm, from ε∞ in a finite field, with that spectrum's dispersion.", "check_against_measurements": {"summary": "Against measurements on dense films and bulk glasses of oxides and oxynitrides, this method's mean error, and its root-mean-square error in a change, were: density 1% low and 5% (45 cases); Young's modulus 18% low and 21% (29 cases); index 1% high and 3% (34 cases); dielectric constant κ 3% low and 37% (76 cases); Tauc gap 13% low and 23% (31 cases, and 1 with no value). Over amorphous materials of all sorts, they were 1% high and 2% for 50 bond lengths, and 1% high and 13% for 53 coordination numbers. No formation energy or thermal conductivity was compared.", "properties": {"density": {"bar": "met", "least_change_taken_as_resolved": "12%"}, "Young's modulus": {"bar": "missed, with an error in a change of 21% (23% among films), against a bar of 11% and 64% for predicting no change", "least_change_taken_as_resolved": "26%"}, "refractive index": {"bar": "missed, with an error in a change of 4.1% among films, against a bar of 3.5% and 19% for predicting no change", "least_change_taken_as_resolved": "7%"}, "dielectric constant κ": {"bar": "missed, with an error in a change of 37% (45% among films), against a bar of 15% and 90% for predicting no change", "least_change_taken_as_resolved": "57%"}, "Tauc gap": {"bar": "missed, with an error in a change of 23%, against a bar of 9% and 39% for predicting no change", "least_change_taken_as_resolved": "26%"}, "mean bond length": {"bar": "missed, with an error in a change of 2.7% among films, against a bar of 2% and 22% for predicting no change", "least_change_taken_as_resolved": "4%"}, "mean coordination number": {"bar": "missed, with an error in a change of 13% (15% among films), against a bar of 10% and 69% for predicting no change", "least_change_taken_as_resolved": "17%"}}}, "known_limit": "In the comparison with measurements, five of nine films with much La or Zr had a calculated κ of 1.6 to 1.8 times the measured one, though two of LaLuO₃ had a third too little. So a rise in κ that comes from adding either may not be real.", "atoms_in_the_cell": {"Ge": 6, "O": 66, "Ta": 12, "Zr": 12}, "density_g_per_cm3": 6.275, "youngs_modulus_gpa": 112.22, "mean_coordination": 5.8, "mean_bond_length_angstrom": 2.02, "formation_energy_ev_per_atom": -3.024, "static_dielectric_constant": 16.094, "refractive_index": 2.072, "tauc_gap_ev": 4.926, "bulk_modulus_gpa": 96.765, "shear_modulus_gpa": 42.94, "electronic_dielectric_constant": 4.144, "hse06_gap_between_levels_at_gamma_ev": 4.762, "failures": [], "structure_from_the_learned_potential": {"cubic_cell_side_angstrom": 10.872, "positions_angstrom": {"Ge": [[1.349, 7.024, 10.579], [9.321, 1.025, 4.805], [6.474, 4.342, 5.98], [2.439, 8.563, 6.674], [3.858, 1.168, 0.945], [9.805, 2.779, 10.497]], "O": [[10.74, 10.568, 1.159], [1.297, 7.66, 7.722], [0.853, 9.088, 5.718], [1.562, 1.678, 8.396], [6.457, 2.946, 2.263], [9.895, 1.178, 9.84], [1.694, 6.075, 3.438], [2.966, 4.265, 0.835], [6.985, 8.169, 4.193], [6.978, 6.809, 9.163], [7.491, 5.404, 6.915], [4.173, 10.415, 9.908], [7.851, 0.105, 2.093], [2.521, 3.893, 3.817], [8.115, 9.531, 9.983], [8.564, 2.708, 0.948], [5.674, 8.58, 10.483], [7.102, 4.8, 4.36], [5.655, 0.671, 7.846], [8.656, 5.976, 10.748], [6.808, 9.081, 7.362], [0.079, 6.667, 5.684], [6.818, 4.104, 9.126], [5.142, 2.484, 0.188], [3.844, 2.26, 2.337], [2.335, 5.358, 6.564], [2.812, 7.843, 0.189], [2.717, 10.208, 7.309], [9.77, 6.563, 7.943], [9.341, 3.913, 9.245], [10.715, 4.169, 6.281], [10.079, 1.297, 6.351], [0.488, 3.329, 0.291], [10.708, 7.947, 10.749], [4.749, 4.413, 5.894], [2.738, 7.614, 5.134], [10.063, 9.6, 8.09], [10.193, 10.767, 3.759], [6.689, 2.716, 6.66], [5.215, 6.741, 5.045], [5.379, 7.664, 2.003], [10.038, 7.732, 3.23], [5.326, 0.169, 1.339], [4.666, 1.782, 4.839], [9.094, 8.813, 5.443], [7.75, 0.248, 4.906], [10.07, 4.764, 2.464], [5.127, 9.96, 5.276], [1.41, 8.992, 2.93], [2.705, 1.604, 10.552], [1.206, 1.989, 2.69], [1.627, 5.778, 9.375], [0.834, 3.887, 8.351], [9.047, 2.559, 4.05], [4.183, 8.118, 7.165], [1.297, 9.957, 9.748], [7.615, 5.899, 2.246], [4.741, 5.206, 3.045], [2.347, 0.227, 4.112], [0.829, 5.996, 1.062], [2.818, 10.619, 1.474], [6.926, 1.046, 10.091], [3.933, 3.318, 8.769], [1.955, 2.326, 5.787], [5.641, 5.327, 0.489], [8.241, 8.229, 1.544]], "Ta": [[2.526, 0.115, 9.01], [5.65, 8.421, 6.064], [0.535, 2.546, 6.902], [6.202, 6.597, 3.359], [4.788, 4.063, 1.475], [0.728, 5.647, 7.418], [0.943, 7.622, 4.165], [1.044, 10.858, 2.54], [6.95, 1.358, 1.119], [2.93, 1.961, 4.139], [8.182, 5.432, 8.735], [10.211, 8.31, 6.794]], "Zr": [[5.741, 2.552, 8.894], [10.047, 10.044, 10.104], [8.281, 3.877, 2.857], [1.2, 4.209, 2.192], [6.406, 9.991, 9.183], [8.57, 9.251, 3.35], [6.889, 7.06, 0.274], [4.156, 9.063, 0.82], [9.75, 6.681, 1.422], [3.398, 5.517, 4.892], [2.232, 3.512, 9.762], [6.043, 0.87, 5.876]]}}, "structure_relaxed_by_dft": {"cubic_cell_side_angstrom": 10.798, "positions_angstrom": {"Ge": [[1.346, 7.013, 10.474], [9.253, 0.992, 4.765], [6.43, 4.26, 5.939], [2.476, 8.509, 6.661], [3.866, 1.118, 0.815], [9.718, 2.791, 10.406]], "O": [[10.633, 10.435, 1.174], [1.29, 7.631, 7.699], [0.895, 9.048, 5.679], [1.468, 1.648, 8.323], [6.404, 2.92, 2.246], [9.796, 1.177, 9.78], [1.754, 6.061, 3.422], [2.946, 4.272, 0.811], [6.962, 8.072, 4.198], [6.876, 6.844, 9.072], [7.409, 5.415, 6.819], [4.155, 10.58, 10.014], [7.892, 0.112, 2.069], [2.506, 3.856, 3.79], [8.024, 9.405, 9.944], [8.492, 2.733, 0.933], [5.532, 8.563, 10.461], [7.054, 4.73, 4.314], [5.538, 0.639, 7.804], [8.567, 5.964, 10.634], [6.819, 9.118, 7.281], [0.094, 6.643, 5.634], [6.695, 4.127, 9.008], [5.107, 2.449, 0.147], [3.808, 2.222, 2.266], [2.336, 5.331, 6.561], [2.813, 7.817, 0.149], [2.793, 10.144, 7.308], [9.685, 6.543, 7.873], [9.219, 3.904, 9.148], [10.625, 4.16, 6.186], [9.946, 1.271, 6.337], [0.46, 3.359, 0.279], [10.606, 7.896, 10.641], [4.702, 4.278, 5.857], [2.784, 7.576, 5.117], [9.981, 9.576, 8.038], [10.17, 10.663, 3.754], [6.699, 2.628, 6.598], [5.215, 6.618, 5.067], [5.32, 7.595, 2.055], [10.021, 7.714, 3.175], [5.337, 0.16, 1.442], [4.679, 1.719, 4.783], [9.051, 8.771, 5.393], [7.687, 0.195, 4.809], [10.026, 4.764, 2.452], [5.057, 9.797, 5.229], [1.519, 8.905, 2.847], [2.561, 1.654, 10.518], [1.192, 1.962, 2.652], [1.602, 5.733, 9.299], [0.765, 3.855, 8.282], [9.025, 2.517, 3.991], [4.207, 8.026, 7.202], [1.29, 9.898, 9.694], [7.602, 5.854, 2.214], [4.712, 5.154, 3.033], [2.335, 0.198, 4.103], [0.849, 6.006, 1.058], [2.789, 10.571, 1.464], [6.89, 1.018, 10.013], [3.863, 3.205, 8.668], [1.937, 2.295, 5.729], [5.622, 5.283, 0.485], [8.153, 8.184, 1.538]], "Ta": [[2.494, 0.18, 8.977], [5.661, 8.302, 6.062], [0.498, 2.521, 6.827], [6.203, 6.493, 3.38], [4.758, 4.011, 1.471], [0.693, 5.613, 7.349], [0.981, 7.617, 4.122], [1.051, 0.0, 2.514], [6.907, 1.323, 1.125], [2.945, 1.929, 4.082], [8.07, 5.433, 8.661], [10.155, 8.279, 6.756]], "Zr": [[5.692, 2.506, 8.803], [9.953, 9.975, 10.052], [8.256, 3.846, 2.812], [1.217, 4.222, 2.168], [6.33, 9.912, 9.145], [8.522, 9.199, 3.318], [6.802, 7.048, 0.273], [4.097, 8.977, 0.99], [9.678, 6.646, 1.394], [3.384, 5.458, 4.888], [2.193, 3.531, 9.686], [5.996, 0.762, 5.845]]}}, "run_times": ["melt and quench on the learned potential PET-MAD-S 1.6, 6 runs (96 atoms): 7,185 to 11,052 s each on 4 vCPUs (AMD EPYC).", "r²SCAN+rVV10 relaxation in VASP, 6 runs (96 atoms): 787 to 2,056 s each on 16 vCPUs (AMD EPYC, Intel Xeon).", "r²SCAN response to a field in VASP, 4 runs (96 atoms): 1,198 to 2,795 s each on 16 vCPUs (AMD EPYC, Intel Xeon).", "r²SCAN+rVV10 force constants in VASP, 4 runs (96 atoms): 597 to 1,099 s each on 16 vCPUs (AMD EPYC, Intel Xeon).", "r²SCAN+rVV10 elastic constants in VASP, 6 runs (96 atoms): 1,312 to 2,563 s each on 16 vCPUs (AMD EPYC, Intel Xeon).", "HSE06 levels in VASP, 4 runs (96 atoms): 140 to 295 s each on 16 vCPUs (AMD EPYC).", "r²SCAN optical spectrum in VASP, 4 runs (96 atoms): 374 to 1,160 s each on 16 vCPUs (AMD EPYC, Intel Xeon)."]}